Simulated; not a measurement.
{"formula": "Rh4Pt4In", "space_group": "I4/mmm", "property": "orbital make-up of the electronic states", "method": {"name": "r²SCAN, with Löwdin's projections of the states", "program": "our DFT code", "known_error": "In our tests on 61 crystals, our DFT code and VASP agreed within 0.05 eV on a centre and 1 point on a share nine times in ten, but another choice of orbitals often changes a share by 10 to 60% of itself, and typically moves a centre by 0.1 eV, or by 0.3 for an early metal's d and 0.7 for a metal's p."}, "notes": ["Our DFT code projects the states on free atoms' orbitals, made orthogonal by Löwdin's method, and our own script averages over energy, so counts and shares are approximate.", "A shell's centre is the mean energy of the middle 80% of its filled states, over all its element's atoms, and its marks are the means around their 10% and 90% points. Its count includes its share of the bonds, so a formally empty shell has one too.", "Energies are from the Fermi level, and states are counted down to −12 eV, or −17 for In 5s and In 5p. A shell may have gaps between its marks, so its centre is a mean and needn't be a level. Weight in a distant band can pull a mark far out, and the centre too.", "Densities of states are of both spins, and are converged to about 5%, except beside narrow peaks and in dips. Those at the Fermi level are averaged over about 0.1 eV, so beside a steep edge they take in its tail.", "The rest of the states lies in shells that aren't named, such as most elements' outer s, or in no orbital, as between the atoms. Most metals' empty p shells aren't projected on, so their neighbours' counts and shares take in part of that weight.", "These states are calculated without spin–orbit coupling, which would split In 5p and Pt 5d."], "caution": "The crystal's structure or ground state is in some doubt; see the notes after the results.", "values": {"filled_shells": {"Rh 4d": {"electrons_per_atom": 8.2, "centre_eV": -2.54, "lower_mark_eV": -5.2, "upper_mark_eV": -0.4}, "Pt 5d": {"electrons_per_atom": 8.9, "centre_eV": -3.51, "lower_mark_eV": -5.8, "upper_mark_eV": -0.9}, "In 5s": {"electrons_per_atom": 1.0, "centre_eV": -7.12, "lower_mark_eV": -8.7, "upper_mark_eV": -3.0}, "In 5p": {"electrons_per_atom": 2.1, "centre_eV": -4.22, "lower_mark_eV": -6.7, "upper_mark_eV": -1.5}}, "states_at_the_fermi_level_per_eV_per_atom": 1.29, "mean_states_per_eV_per_atom_in_ranges_from_the_fermi_level": {"−1.5 to 0 eV": 1.28, "−0.3 to 0 eV": 1.52, "0 to 0.3 eV": 1.12, "0 to 1.5 eV": 0.66}, "shares_at_the_fermi_level_percent": {"Rh 4d": 66, "Pt 5d": 29, "In 5p": 1, "the rest": 4}, "states_at_the_fermi_level_per_eV_per_atom_of_its_element": {"Rh 4d": 1.91, "Pt 5d": 0.84, "In 5s": 0.033, "In 5p": 0.1}}, "structure": {"cell": {"a": 8.334, "c": 3.889}, "sites": [["Rh", "8h", 0.3322, 0.3322, 0], ["Pt", "8i", 0.3305, 0, 0], ["In", "2a", 0, 0, 0]], "relaxed_in": "r²SCAN", "starting_structure": "a calculated one from the Alexandria database"}, "ground_state": {"method": "r²SCAN", "program": "our DFT code", "energy_above_hull_meV_per_atom": 69, "magnetic_order": "ferromagnetic", "kind_of_order_is_decided_in_this_method": false}, "notes_on_the_results": {"notes": ["Within 1.5 eV of the Fermi level the density of states, per eV and atom and averaged over about 0.1 eV, is highest (1.60) at −0.25 eV. Within 1.5 eV of the Fermi level it is lowest (0.29) at +1.45 eV.", "The remaining notes are on the crystal's structure and ground state.", "The magnetic order is undecided, since the lowest states are too close to rank with confidence. DFT often gives a metal weak moments that the real one lacks, so this one's may not be real."]}, "run_times": {"this_property": ["Our DFT code, r²SCAN single point with density of states (9 atoms, 10×10×10 k-mesh, 19×19×19 k-mesh for the density of states, spin-polarised): 2.2 min on 16 vCPUs (Intel Xeon)."]}}